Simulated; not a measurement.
{"formula": "CsAgSe4", "space_group": "P2_12_12_1", "property": "electric field gradients and quadrupole couplings", "method": {"name": "r²SCAN+rVV10", "program": "dft", "known_error": "In our tests on 74 crystals, 83 quadrupole couplings of various elements lay typically 10% from the measured ones, and within 25% four times in five, though small ones can be far off."}, "notes": ["The gradients are for atoms at rest. Vzz is the tensor's principal value of largest size. A coupling is the size of eQVzz/h, for the isotope's tabulated quadrupole moment Q (Stone, IAEA, INDC(NDS)-0833, 2021). A site's number counts its element's sites in the structure's order.", "The remaining notes are on the crystal's structure and ground state.", "r²SCAN+rVV10 puts Cu's and Ag's filled d levels too high, so such a compound's gap is typically 0.6 to 1.1 eV too narrow, and can close."], "caution": "Some of these results are doubtful; see the notes after them.", "values": {"sites": {"Cs": {"Vzz_1e21_V_per_m2": -4.41, "asymmetry": 0.6, "Vzz_axis": "at 62° to its shortest bond (to Se)", "isotope": "133Cs", "quadrupole_coupling_size_MHz": 0.365, "highest_NQR_line_MHz": 0.075}, "Ag": {"Vzz_1e21_V_per_m2": 6.3, "asymmetry": 0.82}, "Se1": {"Vzz_1e21_V_per_m2": -59.9, "asymmetry": 0.37}, "Se2": {"Vzz_1e21_V_per_m2": 52.4, "asymmetry": 0.09}, "Se3": {"Vzz_1e21_V_per_m2": -51.4, "asymmetry": 0.48}, "Se4": {"Vzz_1e21_V_per_m2": 51.1, "asymmetry": 0.39}}}, "structure": {"cell": {"a": 5.807, "b": 9.018, "c": 13.744}, "sites": [["Cs", "4a", 0.1573, 0.0571, 0.3334], ["Ag", "4a", 0.0478, 0.1276, 0.0592], ["Se", "4a", 0.1012, 0.5758, 0.9254], ["Se", "4a", 0.1276, 0.6891, 0.612], ["Se", "4a", 0.1431, 0.3617, 0.8242], ["Se", "4a", 0.21, 0.862, 0.0968]], "relaxed_in": "r²SCAN+rVV10", "starting_structure": "a measured one from the Crystallography Open Database"}, "ground_state": {"method": "r²SCAN+rVV10", "program": "dft", "energy_above_hull_meV_per_atom": 0, "magnetic_order": "none"}, "notes_on_the_results": {"notes": ["Where the asymmetry is near 1, Vzz's sign and axis say little."]}, "run_times": {"this_property": ["r²SCAN+rVV10 single point with electric field gradients (24 atoms, 60 k-points): 40 s on 16 vCPUs (AMD EPYC)."]}}